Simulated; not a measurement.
{"film": "amorphous In–Ga oxide (In:Ga = 2:1)", "defect": "one added H", "method": "Plane-wave PAW DFT in VASP 6.6.1, with the potentials In_d, Ga_d_GW, Zn, O and H, at 450 eV, in a periodic amorphous cell of about 72 metal atoms, made self-consistent at the one k-point (¼, ¼, ¼). Each run begins with a rough one in PBEsol, which in a charged cell gives a BRMIX warning, as it starts from neutral atoms. Every run is a single point at a structure that r²SCAN relaxed in our DFT code, in a cell that a learned potential had quenched. A defect's structure is a minimum from a search about one site. It needn't be the lowest there, nor its charge the stable one. The cell has one defect for about 100 O, and a uniform background cancels any charge. Its O are matched to the perfect film's by the least movement, which also names any vacant site, and a distance from the defect is from the nearest of that site and its H. r²SCAN and LAK are meta-GGAs, and HSE06 is a screened hybrid. A quadrupole coupling, as NMR sees it, is C_Q = eQV_zz/h, where V_zz is the largest principal value in size of the electric field gradient at the nucleus, with the atoms at rest and no spin. η is that tensor's asymmetry, from 0 to 1, and near 1 the sign of C_Q means little. Q is 2.85783 for ²H, −25.58 for ¹⁷O, 772 for ¹¹⁵In, 107 for ⁷¹Ga and 122 for ⁶⁷Zn, in mb (Pyykkö, Mol. Phys. 116, 1328, 2018), the last good to 8%. The cores are frozen, so their polarisation is left out. The atoms described are any H, any hydroxyl's O, the nearest metal to any H on metal and, where electrons are trapped, the nearby metal or pair of metals whose spheres gain most s electrons in r²SCAN. Beside an H, those must also match the metals that hold the electrons in our DFT code. If that leaves no O or no metal, the most changed one is added, which is that within 4 Å whose 1s level the defect moves most, up or down. In, Ga and Zn count as bonded to O within 2.65, 2.35 and 2.5 Å, and to H within 2.45, 2.2 and 2.25, and H to O within 1.3.", "film's_making": "The film is modelled by 8 cubic, periodic and stoichiometric cells of 180 atoms, with no surface and no hydrogen of their own. A learned potential cooled each from a melt, at 10 K/ps from 1,900 to 700 K, at no pressure. r²SCAN relaxed the cells to zero pressure, though a cube keeps a shear stress of about 1 GPa, and aged them: it put a vacancy (neutral, and +2) or a proton at each O, or a hydride beside each metal atom, relaxed, undid that and relaxed again, and kept any form that was over 0.04 eV lower with no O–O or metal–metal bond. A wider search can still find lower ones. A sputtered or ALD film isn't made so, and its structure may differ.", "known_errors": "Against PySCF's r²SCAN with all electrons in 11 small molecules, the gradients at In, Ga and Zn were on average 10 to 12% too small with the usual potentials, and 2 to 4% with semicore ones, which free the next s and p shells. With either they were about 4% too small at O, and 3% too large at H. In four cells of amorphous InGaZnO₄, semicore potentials raised In's by 10%, Ga's by 9% and Zn's by 4%. No value here is corrected for that. In five defects' cells with the usual potentials, a cutoff of 600 eV or four k-points moved an element's in r²SCAN by under 1% on average. No larger cell was tried, and no second code has repeated a film.", "lab_check": "Against seven measured couplings of Zn, Ga and O in crystalline oxides and hydroxides, r²SCAN's median miss was 20%, which misses our bar of 15%, LAK's 20% and HSE06's 18%. r²SCAN's were 20 to 26% too small at three Ga, 43% at the one Zn, and up to 17% too large at three O. With semicore potentials, which we tried afterwards, its median miss was 18%. We found none at In or H, or in a film.", "series": "Quadrupole couplings: added H atoms in amorphous In–Ga oxide (In:Ga = 2:1)", "cell": {"name": "cell 6, site 137", "atoms_with_no_defect": "In48 Ga24 O108", "side_Å": 13.28, "film's_density_g/cm³": 6.44}, "charge": "−1", "hydrogen_is": "a hydroxyl", "atoms_within_4_Å_of_the_defect_or_described_below,_by_their_numbers_in_this_cell,_xyz_in_Å": "H 180: 0.00 0.00 0.00; O 128: -0.23 0.95 -0.07; O 168: 0.09 -1.82 -0.24; In 29: -0.75 1.41 1.99; O 81: 2.10 1.44 0.63; O 162: 0.65 0.44 -2.58; In 14: -2.10 1.31 -1.23; In 31: 1.42 -1.45 -1.89; In 38: 1.44 1.96 -1.34; Ga 55: -1.69 -2.08 -0.83; O 139: -2.60 1.00 0.81; O 137: -2.14 -0.69 -1.94; O 107: 3.08 -0.65 -0.81; Ga 51: -0.95 -1.00 3.07; O 126: -0.88 3.01 -1.49; Ga 65: 3.35 0.14 0.97; In 11: 0.83 -3.36 1.00; O 92: 2.56 -0.57 2.60; O 155: -2.90 -2.22 0.56; O 179: -0.43 -2.68 2.56; In 28: -0.98 -0.19 -3.71; O 89: 0.90 2.78 2.72", "about_this_form": ["A wider search in r²SCAN has since found a lower form at this site and charge.", "Its H is bonded as at charge +1, and metals nearby trap the two further electrons. Except in Ga-rich films with no In, such forms nearly always lie over their site's form at +1 in HSE06, even with the Fermi level at the conduction edge.", "The film doesn't go back once this defect is undone, so its changes include a lasting rearrangement."], "nuclei": [{"nucleus": "²H of atom 180", "is": "a hydroxyl's H", "neighbours_(and_how_many_O_each_metal_has)": "nearest O at 0.980 and 1.84 Å; its O has In at 2.18 Å (4 O), In at 2.23 Å (6 O), In at 2.32 Å (7 O)", "C_Q_MHz": {"r²SCAN": 0.244, "LAK": 0.243, "HSE06": 0.245}, "η": {"r²SCAN": 0.04, "LAK": 0.05, "HSE06": 0.04}}, {"nucleus": "¹⁷O of atom 128", "is": "a hydroxyl's O", "neighbours_(and_how_many_O_each_metal_has)": "In at 2.18 Å (4 O), In at 2.23 Å (6 O), In at 2.32 Å (7 O); H at 0.980 Å", "from_the_defect_Å": 0.98, "in_the_perfect_film": "Ga at 1.80 Å (4 O), In at 2.02 Å (6 O), In at 2.11 Å (6 O)", "moved_from_there_Å": 2.91, "in_the_perfect_film_in_r²SCAN": {"C_Q_MHz": 5.67, "η": 0.38}, "C_Q_MHz": {"r²SCAN": -5.81, "LAK": -6.18, "HSE06": -5.78}, "η": {"r²SCAN": 0.61, "LAK": 0.56, "HSE06": 0.62}}, {"nucleus": "¹¹⁵In of atom 29", "is": "a metal with a share of the trapped electrons", "neighbours": "O at 2.18, 2.20, 2.23 and 2.27 Å; nearest metal Ga at 2.64 Å", "from_the_defect_Å": 2.55, "in_the_perfect_film": "O at 2.02, 2.20, 2.21, 2.23, 2.27 and 2.27 Å; nearest metal Ga at 3.07 Å", "moved_from_there_Å": 0.71, "s_electrons_gained_in_r²SCAN": 0.14, "in_the_perfect_film_in_r²SCAN": {"C_Q_MHz": -210, "η": 0.76}, "C_Q_MHz": {"r²SCAN": -201, "LAK": -217, "HSE06": -218}, "η": {"r²SCAN": 0.58, "LAK": 0.53, "HSE06": 0.57}}, {"nucleus": "⁷¹Ga of atom 51", "is": "a metal with a share of the trapped electrons", "neighbours": "O at 1.83, 1.86 and 1.91 Å; nearest metal In at 2.64 Å", "from_the_defect_Å": 3.37, "in_the_perfect_film": "O at 1.80, 1.83, 1.83 and 1.89 Å; nearest metal In at 3.34 Å", "moved_from_there_Å": 0.25, "s_electrons_gained_in_r²SCAN": 0.07, "in_the_perfect_film_in_r²SCAN": {"C_Q_MHz": 21.4, "η": 0.28}, "C_Q_MHz": {"r²SCAN": 15.9, "LAK": 16.3, "HSE06": 16.6}, "η": {"r²SCAN": 0.93, "LAK": 0.92, "HSE06": 0.92}}], "other_atoms_within_4_Å": {"columns": "the atom (and its neighbours), its distance from the defect in Å, C_Q in MHz in the perfect film in r²SCAN, the same here in r²SCAN, LAK and HSE06, and η here in r²SCAN", "rows": ["O 168 (In2Ga) 1.84 4.69 3.95 3.70 4.12 0.46", "O 81 (InGa2, was In2Ga2) 2.63 1.96 5.14 4.88 5.32 0.25", "O 162 (In3) 2.70 4.71 5.52 5.12 5.77 0.55", "In 14 (6 O, was 5 O) 2.76 -203 118 118 124 0.37", "In 31 (6 O) 2.77 42 -69 -68 -74 0.42", "In 38 (7 O, was 6 O) 2.78 243 259 257 271 0.60", "Ga 55 (4 O) 2.81 4.5 -8.1 -8.1 -8.4 0.66", "O 139 (In3Ga) 2.90 0.97 2.22 2.18 2.22 0.36", "O 137 (In2Ga) 2.97 3.58 3.44 3.18 3.62 0.92", "O 107 (In3Ga) 3.25 -2.25 -1.99 -1.88 -2.06 0.36", "O 126 (In4) 3.47 3.31 3.81 3.51 3.98 0.62", "Ga 65 (5 O) 3.49 9.3 -22.4 -22.5 -23.2 0.27", "In 11 (5 O) 3.60 -103 -109 -108 -114 0.17", "O 92 (In2Ga) 3.69 4.90 4.90 4.50 5.16 0.71", "O 155 (InGa2) 3.69 5.86 5.84 5.43 6.07 0.14", "O 179 (In2Ga) 3.73 5.29 5.58 5.17 5.85 0.19", "In 28 (6 O) 3.84 -368 -282 -282 -297 0.62", "O 89 (In3Ga) 3.99 -2.75 3.65 3.40 3.80 0.24"]}, "run_times": ["r²SCAN ground state, with core levels and field gradients, in VASP, 2 runs (180 to 181 atoms): 545 to 685 s each on 16 vCPUs (AMD EPYC, Intel Xeon).", "LAK ground state, with core levels and field gradients, in VASP (181 atoms): 1,258 s on 16 vCPUs (AMD EPYC).", "HSE06 ground state, with core levels and field gradients, in VASP (181 atoms): 2,766 s on 16 vCPUs (Intel Xeon)."]}